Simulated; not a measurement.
{"formula": "CuMnF6", "space_group": "P-1", "property": "altermagnetism and spin splitting", "method": {"name": "r²SCAN+U (U = 3 eV on Cu and 1.7 eV on Mn)", "program": "dft", "known_error": "Its classing of a given order agreed with a second analysis for all 137 antiferromagnets in our tests, so it is as sure as the calculated order and structure."}, "notes": ["The remaining notes are on the crystal's structure and ground state.", "In our tests on five chlorides and bromides, the gap in r²SCAN with a U was up to 1.5 eV too narrow. We have tested no fluoride, whose gap may be several eV too narrow.", "r²SCAN+U can choose the wrong magnetic order, or give one to a crystal that really has none.", "Where Cu is beyond divalent, the gap and the moments can be false: r²SCAN with a U gave both to LaCuO₃, whose films are paramagnetic metals (Wang et al., arXiv:2504.07369, 2025).", "With a U, an order of the d orbitals can distort a crystal far more than it really does."], "caution": "The crystal's structure or ground state is in some doubt; see the notes after the results.", "values": {"is_altermagnet": false, "largest_spin_moment_within_a_sphere_μB": 2.51}, "structure": {"cell": {"a": 4.865, "b": 4.902, "c": 5.193, "alpha": 91.98, "beta": 116.09, "gamma": 119.06}, "sites": [["Cu", "1a", 0, 0, 0], ["Mn", "1g", 0, 0.5, 0.5], ["F", "2i", 0.1294, 0.8732, 0.7444], ["F", "2i", 0.1354, 0.7313, 0.2671], ["F", "2i", 0.4622, 0.6007, 0.7344]], "relaxed_in": "r²SCAN+U (U = 3 eV on Cu and 1.7 eV on Mn)", "starting_structure": "a calculated one from the Alexandria database"}, "ground_state": {"method": "r²SCAN+U", "program": "dft", "energy_above_hull_meV_per_atom": 0, "magnetic_order": "antiferromagnetic"}, "notes_on_the_results": {"notes": ["In the calculated order, spins are parallel out to 3.51 Å, and opposed in all of the Cu–Mn pairs at 3.64 Å and in all of the Cu–Cu pairs at 4.87 Å. The real crystal's pattern can be another.", "It isn't an altermagnet, since a translation takes one spin's atoms to the other's, which makes the two spins' bands the same at every k-point. None of the orders that were searched is one.", "The remaining notes are on the crystal's structure and ground state.", "The crystal's relaxation began in space group R-3 with 8 atoms in the primitive cell, and didn't keep that symmetry.", "In rougher runs, whose k-points may differ, another magnetic order has nearly the lowest one's energy, and a gap in r²SCAN+U that is about 0.4 eV narrower."]}}